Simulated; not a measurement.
{"material": "amorphous Si₄₈C₃₈H₁₄ at 2.254 g/cm³", "family": "covalent amorphous films", "design": {"base": "Si", "second": "H", "second_percent": 14, "third": "C", "third_percent": 38, "fourth": null, "fourth_percent": 0, "packing": 92}, "nominal_atomic_percent": {"C": 38.0, "H": 14.0, "Si": 48.0}, "method": "One cell of this glass, which learned potentials quenched from the melt and DFT then relaxed. One cell's values scatter about the glass's. Springs hindered gas molecules from forming while it was hot, and where there is Si they also hinder any O from bonding to C or H. The density is an input. So fast a quench leaves far more dangling bonds than a real film has, and the composition may really crystallise or unmix. VASP then calculated the cells in r²SCAN+rVV10 at one k-point, without spin. A cell counts as relaxed if no force is over 0.15 eV/Å. A learned potential proposes how the ions follow a strain or a field, and directions in which it slides are pinned. That can leave one cell's modulus a fifth too high. The moduli are Voigt's averages, an upper bound. Neighbours are counted within 0.4 Å of the sum of their covalent radii but not across four-membered rings, and their means are over the atoms other than hydrogen. The mean bond length averages each kind of bond's median, and leaves out bonds to hydrogen. The formation energy is from the elements' crystals and molecules, whose runs had their own cutoff and k-meshes, with no correction. The electrons' responses are plain r²SCAN's. The spectrum is of independent electrons on a finer mesh, with the empty bands raised by HSE06's shift. The index is at 633 nm, from ε∞ in a finite field, with that spectrum's dispersion. A defect's absorption can pull a cell's index below √ε∞.", "check_against_measurements": {"summary": "Against measurements on deposited films, at their measured densities, this method's mean error, and its root-mean-square error in a change, were: Young's modulus 15% high and 31% (9 cases, and 4 with no value); index 31% high and 76% (10 cases, and 7 with no value); dielectric constant κ 4% low and 23% (13 cases, and 1 with no value). Over amorphous materials of all sorts, they were 1% high and 2% for 50 bond lengths, and 1% high and 13% for 53 coordination numbers. The index did no better than predicting no change. No formation energy or thermal conductivity was compared.", "properties": {"Young's modulus": {"bar": "missed, with an error in a change of 31%, against a bar of 22% and 143% for predicting no change", "least_change_taken_as_resolved": "37%"}, "dielectric constant κ": {"bar": "missed, with an error in a change of 23%, against a bar of 15% and 40% for predicting no change", "least_change_taken_as_resolved": "27%"}, "mean bond length": {"bar": "missed, with an error in a change of 2.7% among films, against a bar of 2% and 22% for predicting no change", "least_change_taken_as_resolved": "4%"}, "mean coordination number": {"bar": "missed, with an error in a change of 13% (15% among films), against a bar of 10% and 69% for predicting no change", "least_change_taken_as_resolved": "17%"}}, "failed": {"refractive index": "an error in a change of 76%, against a bar of 3.5% and 18% for predicting no change"}}, "atoms_in_the_cell": {"C": 43, "H": 16, "Si": 54}, "density_g_per_cm3": 2.254, "youngs_modulus_gpa": 146.773, "mean_coordination": 3.897, "mean_bond_length_angstrom": 1.952, "formation_energy_ev_per_atom": 0.177, "pressure_gpa": -5.715, "static_dielectric_constant": 11.59, "refractive_index": 2.655, "bulk_modulus_gpa": 79.045, "shear_modulus_gpa": 61.642, "electronic_dielectric_constant": 6.822, "hse06_gap_between_levels_at_gamma_ev": 0.835, "failures": [], "structure_from_the_learned_potential": {"cubic_cell_side_angstrom": 11.472, "positions_angstrom": {"C": [[5.259, 2.65, 3.904], [5.101, 6.553, 0.859], [3.142, 7.125, 2.833], [4.712, 7.454, 7.069], [2.995, 2.648, 11.285], [5.307, 1.18, 1.313], [1.8, 0.809, 8.735], [4.299, 8.299, 10.098], [7.633, 3.187, 8.259], [6.305, 0.981, 6.492], [3.871, 4.204, 1.853], [3.796, 11.204, 11.02], [6.569, 0.668, 9.626], [0.523, 0.866, 0.051], [2.012, 8.644, 0.648], [10.553, 2.714, 4.04], [8.048, 2.495, 2.478], [4.366, 10.498, 7.747], [4.563, 2.111, 8.834], [2.697, 10.607, 2.751], [2.175, 6.409, 5.667], [4.586, 5.258, 9.247], [0.669, 5.349, 3.242], [6.226, 3.553, 11.223], [2.439, 6.043, 11.172], [6.476, 0.084, 3.883], [3.435, 0.731, 5.309], [7.613, 3.773, 5.506], [2.118, 3.655, 7.623], [10.909, 2.667, 9.093], [5.11, 5.76, 4.361], [0.665, 8.549, 3.673], [8.88, 1.916, 10.914], [0.478, 0.004, 4.74], [2.223, 9.52, 6.381], [1.985, 6.937, 8.354], [4.779, 9.18, 4.612], [2.525, 3.7, 4.67], [1.936, 2.042, 2.761], [1.63, 9.724, 9.437], [9.034, 0.916, 5.997], [4.575, 4.202, 6.51], [5.006, 9.49, 1.758]], "H": [[11.419, 5.357, 7.148], [6.599, 10.53, 0.164], [6.934, 6.078, 10.332], [8.813, 5.638, 7.396], [6.892, 8.458, 11.335], [6.918, 7.586, 5.407], [9.021, 4.987, 3.441], [7.255, 8.946, 3.321], [9.601, 9.581, 3.618], [6.544, 8.982, 8.56], [7.638, 9.957, 5.821], [9.743, 7.354, 4.525], [0.258, 1.95, 6.687], [9.925, 7.735, 2.145], [10.99, 9.266, 6.079], [9.285, 0.316, 6.89]], "Si": [[3.16, 7.162, 0.993], [7.695, 2.225, 6.595], [0.863, 2.321, 8.08], [5.214, 1.123, 4.963], [3.214, 1.33, 9.959], [4.69, 2.881, 0.696], [2.964, 9.52, 10.683], [8.403, 0.394, 9.887], [1.751, 1.866, 0.952], [9.154, 2.431, 9.058], [7.992, 3.114, 0.627], [4.037, 11.128, 1.455], [6.44, 1.591, 2.776], [5.701, 0.125, 11.18], [10.67, 1.174, 5.073], [3.028, 2.746, 6.119], [5.492, 8.275, 0.309], [0.68, 9.715, 5.255], [4.56, 5.851, 2.547], [0.607, 11.295, 9.892], [2.434, 4.379, 0.544], [10.791, 2.255, 10.86], [0.843, 3.595, 3.728], [5.071, 8.838, 8.411], [6.302, 2.555, 9.551], [0.333, 5.354, 1.497], [2.769, 7.72, 6.831], [5.377, 5.718, 7.589], [10.025, 10.193, 10.396], [5.732, 5.371, 10.848], [6.066, 9.829, 3.33], [9.936, 1.952, 2.303], [3.822, 10.348, 5.897], [8.792, 3.623, 3.954], [3.481, 5.196, 5.256], [1.197, 9.634, 2.1], [3.343, 6.62, 9.668], [0.749, 8.095, 9.294], [2.047, 0.497, 3.912], [10.893, 11.21, 1.125], [3.495, 3.05, 3.232], [10.29, 8.265, 3.488], [5.826, 4.079, 4.989], [3.883, 3.74, 8.298], [3.724, 8.952, 3.064], [1.419, 5.479, 7.223], [7.49, 11.385, 5.46], [5.438, 7.536, 5.321], [5.429, 0.56, 8.081], [7.621, 4.778, 7.2], [2.429, 10.586, 8.009], [1.566, 6.815, 3.869], [0.903, 7.148, 11.447], [10.209, 3.893, 0.822]]}}, "structure_relaxed_by_dft": {"cubic_cell_side_angstrom": 11.472, "positions_angstrom": {"C": [[5.26, 2.651, 3.903], [5.073, 6.548, 0.86], [3.154, 7.12, 2.854], [4.694, 7.445, 7.09], [3.068, 2.645, 11.27], [5.325, 1.161, 1.319], [1.84, 0.832, 8.721], [4.285, 8.283, 10.103], [7.62, 3.178, 8.246], [6.302, 0.965, 6.486], [3.886, 4.193, 1.856], [3.801, 11.203, 11.028], [6.558, 0.654, 9.62], [0.526, 0.937, 0.021], [2.02, 8.644, 0.664], [10.551, 2.716, 4.021], [8.047, 2.491, 2.49], [4.364, 10.491, 7.747], [4.571, 2.107, 8.826], [2.725, 10.605, 2.778], [2.162, 6.415, 5.677], [4.554, 5.255, 9.268], [0.677, 5.341, 3.205], [6.244, 3.546, 11.216], [2.395, 6.018, 11.218], [6.471, 0.076, 3.887], [3.435, 0.741, 5.326], [7.624, 3.779, 5.509], [2.133, 3.674, 7.645], [10.909, 2.666, 9.042], [5.124, 5.762, 4.384], [0.666, 8.549, 3.671], [8.883, 1.856, 10.902], [0.473, 11.465, 4.732], [2.22, 9.518, 6.39], [1.915, 6.956, 8.383], [4.796, 9.175, 4.618], [2.521, 3.712, 4.684], [1.936, 2.043, 2.774], [1.625, 9.758, 9.458], [9.033, 0.926, 5.976], [4.578, 4.186, 6.512], [5.009, 9.479, 1.749]], "H": [[11.396, 5.303, 7.122], [6.59, 10.486, 0.143], [6.919, 6.099, 10.331], [8.776, 5.687, 7.412], [6.894, 8.443, 11.318], [6.929, 7.579, 5.45], [9.015, 5.002, 3.411], [7.275, 8.944, 3.308], [9.589, 9.571, 3.633], [6.544, 8.977, 8.584], [7.662, 9.935, 5.825], [9.758, 7.343, 4.552], [0.367, 1.981, 6.636], [9.909, 7.703, 2.17], [10.985, 9.232, 6.084], [9.279, 0.327, 6.876]], "Si": [[3.143, 7.145, 1.02], [7.679, 2.217, 6.593], [0.877, 2.334, 8.058], [5.216, 1.119, 4.957], [3.251, 1.324, 9.966], [4.719, 2.863, 0.7], [2.962, 9.519, 10.683], [8.397, 0.384, 9.804], [1.733, 1.978, 0.942], [9.155, 2.369, 8.997], [7.988, 3.072, 0.605], [4.038, 11.122, 1.462], [6.451, 1.586, 2.784], [5.706, 0.11, 11.175], [10.66, 1.172, 5.053], [3.052, 2.775, 6.136], [5.492, 8.27, 0.301], [0.676, 9.707, 5.263], [4.572, 5.846, 2.566], [0.666, 11.359, 9.884], [2.449, 4.33, 0.537], [10.78, 2.287, 10.808], [0.857, 3.577, 3.73], [5.067, 8.83, 8.419], [6.305, 2.544, 9.543], [0.229, 5.409, 1.495], [2.75, 7.721, 6.859], [5.357, 5.714, 7.614], [10.069, 10.26, 10.304], [5.724, 5.365, 10.847], [6.078, 9.825, 3.32], [9.92, 1.949, 2.292], [3.825, 10.337, 5.898], [8.788, 3.639, 3.953], [3.481, 5.204, 5.268], [1.221, 9.653, 2.11], [3.293, 6.611, 9.692], [0.662, 8.156, 9.345], [2.052, 0.505, 3.925], [10.95, 11.265, 1.134], [3.492, 3.049, 3.246], [10.285, 8.255, 3.505], [5.832, 4.077, 4.997], [3.872, 3.735, 8.33], [3.746, 8.939, 3.074], [1.396, 5.477, 7.216], [7.486, 11.368, 5.468], [5.444, 7.535, 5.342], [5.429, 0.553, 8.073], [7.62, 4.776, 7.211], [2.435, 10.595, 8.012], [1.574, 6.817, 3.862], [0.887, 7.166, 11.458], [10.176, 3.89, 0.783]]}}, "run_times": ["melt and quenches on learned NEPs in LAMMPS, and an anneal on PET-MAD-S 1.6, 6 runs (113 to 115 atoms): 5,309 to 5,546 s each on 4 vCPUs (AMD EPYC).", "r²SCAN+rVV10 relaxation in VASP, 5 runs (113 to 115 atoms): 316 to 912 s each on 16 vCPUs (AMD EPYC, Intel Xeon).", "r²SCAN response to a field in VASP, 3 runs (113 to 114 atoms): 1,258 to 2,552 s each on 16 vCPUs (AMD EPYC).", "r²SCAN+rVV10 force constants in VASP, 3 runs (113 to 114 atoms): 535 to 826 s each on 16 vCPUs (AMD EPYC).", "r²SCAN+rVV10 elastic constants in VASP, 5 runs (113 to 115 atoms): 1,210 to 2,016 s each on 16 vCPUs (AMD EPYC).", "HSE06 levels in VASP, 4 runs (113 to 114 atoms): 100 to 182 s each on 16 vCPUs (AMD EPYC, Intel Xeon).", "r²SCAN optical spectrum in VASP, 4 runs (113 to 114 atoms): 375 to 822 s each on 16 vCPUs (AMD EPYC).", "r²SCAN response to a field in VASP, with no result: 134 s on 16 vCPUs (AMD EPYC)."]}